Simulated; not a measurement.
{"formula": "IrPtAg", "space_group": "P4/nmm", "property": "band gap", "method": {"name": "HSE06, without phonons or spin–orbit coupling", "program": "dft", "known_error": "In our tests HSE06 closed several narrow gaps, of up to 0.3 eV, and an optical one of 0.75 eV. A zero can also be false where the real crystal has a lower symmetry."}, "values": {"band_gap_eV": 0.0, "band_gap_with_spin_orbit_eV": null}, "structure": {"origin_choice": 2, "cell": {"a": 2.766, "c": 12.12}, "sites": [["Ir", "2c", 0.25, 0.25, 0.0743], ["Pt", "2c", 0.25, 0.25, 0.7653], ["Ag", "2c", 0.25, 0.25, 0.4105]], "relaxed_in": "r²SCAN", "starting_structure": "a calculated one from the Alexandria database"}, "ground_state": {"method": "r²SCAN", "program": "dft", "energy_above_hull_meV_per_atom": 57, "band_gap_eV": 0.0, "band_gap_with_spin_orbit_eV": 0.0, "magnetic_order": "none"}, "notes_on_the_results": {"notes": ["HSE06 with spin–orbit coupling wasn't run, since so plain a metal would have no gap with it either."]}, "run_times": {"this_property": ["HSE06 single point with band energies (6 atoms, 200 k-points, bands at 8 k-points): 18 s on 16 vCPUs (AMD EPYC)."]}}